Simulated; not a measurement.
{"conductor": "NiAl (CsCl type)", "boundary": "Σ3 (11-1)/(-1-15)[1-10] asymmetric tilt boundary", "disorientation_deg": 60.0, "series": ["The resistance of grain boundaries in NiAl (CsCl type): the misorientation of the (111) twin, on other planes through [1-10]", "The resistance of the Σ3 (11-1)/(-1-15)[1-10] asymmetric tilt boundary in cubic conductors"], "method": "Landauer transmission at zero bias between two semi-infinite perfect crystals, from plane-wave PAW DFT in our DFT code, in r²SCAN, PBEsol and LAK (the meta-GGA of Lebeda, Aschebrock and Kümmel), all on one structure. The junction's potential comes from a slab of 180 atoms, with about 15 Å or more of each crystal, k-points that span 38 Å or more, a Gaussian smearing of 0.1 eV and no search for lower electronic states. The program then solved that slab again with Fermi–Dirac occupations at 300 K, on k-points that it chose for an error of 1% in the resistance (155 inequivalent ones in r²SCAN, where the table of runs counts the first run's). Each crystal's potential comes from a bulk run of its own. The plane waves fade out smoothly around 480 eV in r²SCAN, 360 eV in PBEsol and 570 eV in LAK. The conductance per area, G, is averaged over the electrons' energies at 300 K, with the atoms at rest, and is summed over 364 inequivalent k-points in r²SCAN, which the program refined. With G₁ and G₂ the perfect crystals' ballistic conductances, the specific resistance is 1/G − (1/G₁ + 1/G₂)/2, a formula that takes the arriving electrons' directions to be randomised. 1 fΩ m² is 10⁻¹⁵ Ω m².", "structure_found_by": "The clean boundary is flat, ordered and at 0 K. 1,300 trials on interatomic potentials, ranked by the learned potential PET-MAD, proposed its forms, at the crystal's own composition. r²SCAN relaxed the best in a periodic bicrystal, whose boundaries are about 13 Å apart, and this is the lowest that ended soundly, or the simplest that ties with it. It was then set between two perfect crystals at r²SCAN's lattice, which were held at the offset of that bicrystal's grains, and r²SCAN relaxed the 20 Å between them again, in a slab with about 7 Å or more of each.", "tests": "On 15 ordered grain boundaries in 11 conductors, 25 Å of each crystal in the slab changed the resistance by at most 0.5%. Relaxing a region about 10 Å thicker around each of those boundaries changed its resistance by at most 2%. As a second code, SIESTA with TBtrans repeated 200 of our smaller ordered boundaries in PBEsol, on the same structures and by the same formula. Of those, 95 had a guest, and 183 were drawn at random. It gave no result on 2 more. Our DFT code's whole resistance differed from SIESTA's by a median 1.3%, and by at most 20%.", "lab_check": "We found no usable measurement of the resistance of a boundary or fault in such a compound. On elemental metals' clean boundaries this method missed its lab check, as in earlier studies, since real polycrystals resisted up to several times as much.", "results": {"r²SCAN": {"specific_resistance_fOhm_m2": 0.522, "conductance_per_fOhm_m2": 0.6721, "perfect_crystal's_ballistic_conductance_per_fOhm_m2": {"lower grain": 1.08, "upper grain": 0.993}, "percent_of_channels_reflected": {"lower grain": 37.8, "upper grain": 32.3}, "percent_that_must_reflect_for_want_of_a_channel_at_the_same_wavevector_of_this_cell": {"lower grain": 15.0, "upper grain": 8.0}, "program's_estimate_of_the_k_sum's_error_in_the_conductance_percent": 0.6}, "PBEsol": {"specific_resistance_fOhm_m2": 0.499, "conductance_per_fOhm_m2": 0.6844, "perfect_crystal's_ballistic_conductance_per_fOhm_m2": {"lower grain": 1.08, "upper grain": 0.998}, "percent_of_channels_reflected": {"lower grain": 36.9, "upper grain": 31.5}, "percent_that_must_reflect_for_want_of_a_channel_at_the_same_wavevector_of_this_cell": {"lower grain": 15.0, "upper grain": 8.0}, "program's_estimate_of_the_k_sum's_error_in_the_conductance_percent": 0.6}, "LAK": {"specific_resistance_fOhm_m2": 0.552, "conductance_per_fOhm_m2": 0.6575, "perfect_crystal's_ballistic_conductance_per_fOhm_m2": {"lower grain": 1.08, "upper grain": 0.99}, "percent_of_channels_reflected": {"lower grain": 39.0, "upper grain": 33.6}, "percent_that_must_reflect_for_want_of_a_channel_at_the_same_wavevector_of_this_cell": {"lower grain": 15.0, "upper grain": 8.0}, "program's_estimate_of_the_k_sum's_error_in_the_conductance_percent": 0.6}}, "range_across_methods_as_percent_of_their_mean": 10.2, "resistivity_that_one_such_boundary_across_a_line_every_10_nm_would_add_uOhm_cm": {"r²SCAN": 5.22, "PBEsol": 4.99, "LAK": 5.52}, "copper_calculated_likewise": {"boundary": "Σ5 (210)[001] symmetric tilt boundary", "specific_resistance_fOhm_m2": {"r²SCAN": 0.142, "PBEsol": 0.14, "LAK": 0.146}, "this_boundary's_over_that": {"r²SCAN": 3.7, "PBEsol": 3.6, "LAK": 3.8}}, "the_boundary": {"about": "In r²SCAN, for the clean boundary in the periodic bicrystal. A bond joins unlike atoms within 3.1 Å. An atom is disturbed if its neighbours lie, as a root mean square, over a tenth of the shortest bond from their places in either grain.", "lattice_constants_A": [2.864, 2.864, 2.864], "energy_J_m2": 0.619, "excess_volume_A3_per_A2": 0.17, "repeat's_area_A2": 42.6, "the_boundary's_plane_is": "no mirror or glide plane", "disturbed_atoms_per_nm2": 37.5, "net_bonds_missing_per_nm2": 11.7, "shortest_distances_A": {"bicrystal": {"Al–Al": 2.6, "Al–Ni": 2.34, "Ni–Ni": 2.44}, "bulk": {"Al–Al": 2.86, "Al–Ni": 2.48, "Ni–Ni": 2.86}}}, "its_electrons": {"method": "r²SCAN", "percent_reflected_at_0.15_eV_below_the_Fermi_level_at_it_and_0.15_eV_above": [36, 35, 35]}, "structure": {"repeat_in_the_plane_A": [[4.05, 0.0, 0.0], [-2.025, 10.5221, 0.0]], "lower_crystal": {"fills_the_heights_below_A": 2.747, "vectors_A": [[-2.025, -3.5074, 0.0], [4.05, 0.0, 0.0], [-2.025, -1.1691, 1.6534]], "atoms_A": [["Ni", 0.0, 5.846, 5.64], ["Al", 0.0, 3.507, 6.467]]}, "atoms_between_A": [["Al", 0.0, 5.849, 3.152], ["Al", 2.025, 2.339, 3.152], ["Al", 2.025, 9.355, 3.157], ["Ni", 2.025, 7.018, 3.989], ["Ni", 0.0, 3.512, 3.98], ["Ni", 2.025, 0.005, 3.989], ["Al", 2.025, 4.678, 4.808], ["Al", 0.0, 1.172, 4.81], ["Al", 0.0, 8.191, 4.816], ["Ni", 0.0, 5.85, 5.623], ["Ni", 2.025, 2.339, 5.624], ["Ni", 2.025, 9.361, 5.636], ["Al", 0.0, 3.512, 6.46], ["Al", 2.025, 0.0, 6.483], ["Al", 2.025, 7.023, 6.463], ["Ni", 0.0, 1.169, 7.276], ["Ni", 2.025, 4.684, 7.272], ["Ni", 0.0, 8.186, 7.296], ["Al", 2.025, 2.34, 8.098], ["Al", 0.0, 5.853, 8.12], ["Al", 2.025, 9.364, 8.124], ["Ni", 2.025, 7.03, 8.923], ["Ni", 0.0, 3.515, 8.94], ["Ni", 2.025, 0.004, 8.998], ["Al", 2.025, 4.68, 9.741], ["Al", 0.0, 1.177, 9.746], ["Al", 0.0, 8.203, 9.81], ["Ni", 2.025, 2.302, 10.567], ["Ni", 2.025, 9.427, 10.574], ["Ni", 0.0, 5.846, 10.64], ["Al", 2.025, 7.071, 11.332], ["Al", 0.0, 3.515, 11.407], ["Al", 0.0, 10.407, 11.633], ["Ni", 2.025, 4.716, 12.14], ["Ni", 0.0, 1.257, 12.163], ["Ni", 0.0, 7.938, 12.388], ["Al", 2.025, 2.382, 12.952], ["Ni", 2.025, 9.483, 13.017], ["Al", 0.0, 5.584, 13.197], ["Al", 2.025, 7.326, 13.925], ["Ni", 0.0, 3.207, 14.039], ["Al", 0.0, 9.381, 14.349], ["Ni", 2.025, 4.97, 14.659], ["Al", 0.0, 0.815, 14.687], ["Ni", 0.0, 6.981, 15.214], ["Al", 2.025, 2.7, 15.537], ["Ni", 2.025, 9.03, 15.704], ["Al", 0.0, 4.657, 16.015], ["Ni", 2.025, 0.375, 16.288], ["Al", 2.025, 6.611, 16.568], ["Ni", 0.0, 2.267, 16.8], ["Al", 0.0, 8.568, 17.101], ["Ni", 2.025, 4.288, 17.385], ["Al", 0.0, -0.01, 17.655], ["Ni", 0.0, 6.235, 17.939], ["Al", 2.025, 1.934, 18.218], ["Ni", 2.025, 8.182, 18.463], ["Al", 0.0, 3.876, 18.75], ["Ni", 0.0, 10.118, 19.037], ["Al", 2.025, 5.842, 19.316], ["Ni", 0.0, 1.538, 19.59], ["Al", 0.0, 7.784, 19.864], ["Ni", 2.025, 3.501, 20.123], ["Al", 2.025, 9.722, 20.415], ["Ni", 0.0, 5.447, 20.691], ["Al", 2.025, 1.161, 20.966], ["Ni", 2.025, 7.383, 21.262], ["Al", 0.0, 3.107, 21.51], ["Ni", 0.0, 9.341, 21.793], ["Al", 2.025, 5.047, 22.063], ["Ni", 0.0, 0.769, 22.341], ["Al", 0.0, 7.001, 22.618]], "upper_crystal": {"fills_the_heights_above_A": 22.757, "vectors_A": [[-4.05, 0.0, 0.0], [2.025, -10.5221, 0.0], [-2.025, 1.9485, 0.5511]], "atoms_A": [["Ni", 2.025, 12.069, 19.588], ["Al", 2.025, 9.731, 20.415]]}}, "run_times": ["r²SCAN relaxation between two leads, in our DFT code (121 atoms): 16 s on one H200.", "r²SCAN transmission in our DFT code (180 atoms): 283 s on one H200.", "PBEsol transmission in our DFT code (180 atoms): 373 s on one H200.", "LAK transmission in our DFT code (180 atoms): 450 s on one H200."]}